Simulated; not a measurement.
{"formula": "YCo3GeB", "space_group": "P6/mmm", "property": "Bader charges", "method": {"name": "r²SCAN, with Bader's analysis of the density", "program": "our DFT code", "known_error": "In our tests on over 100 crystals, our DFT code's and VASP's mean charges of an element differed by 0.01 e in the median, and by about 0.3 e at most, in perchlorates, where our DFT code's match a calculation with all the electrons."}, "notes": ["A Bader charge is not an oxidation state: in a salt it's usually smaller, and in an alloy it also counts how the atoms share the space.", "Our own script averages the atoms' charges, and gives any maximum of the density on a bond between two like atoms of a non-metal or metalloid to those atoms.", "Electrons between the atoms, as in an electride, count as an atom's unless the density has a maximum there.", "The remaining notes are on the crystal's structure and ground state.", "r²SCAN puts the magnetic metals Cr, Fe and Co too low in energy beside many of their compounds, so one that has been made can seem unstable, most of all where that element is among its competing phases."], "caution": "The crystal's structure or ground state is in some doubt; see the notes after the results.", "values": {"mean_charges_e": {"Y": 1.67, "Co": -0.31, "Ge": -0.31, "B": -0.44}, "mean_basin_volumes_Å3": {"Y": 14.0, "Co": 12.5, "Ge": 15.1, "B": 8.0}}, "structure": {"cell": {"a": 5.151, "c": 6.495}, "sites": [["Y", "1a", 0, 0, 0], ["Y", "1b", 0, 0, 0.5], ["Co", "6i", 0.5, 0, 0.2906], ["Ge", "2c", "1/3", "2/3", 0], ["B", "2d", "1/3", "2/3", 0.5]], "relaxed_in": "r²SCAN", "starting_structure": "a calculated one, made by putting other elements into a structure from the Materials Project or the Crystallography Open Database and relaxing it with the learned potential PET-OMat"}, "ground_state": {"method": "r²SCAN", "program": "our DFT code", "energy_above_hull_meV_per_atom": 26, "magnetic_order": "antiferromagnetic", "kind_of_order_is_decided_in_this_method": false}, "notes_on_the_results": {"notes": ["The remaining notes are on the crystal's structure and ground state.", "The magnetic order is undecided, since the lowest states are too close to rank with confidence. DFT often gives a metal weak moments that the real one lacks, so this one's may not be real."]}, "run_times": {"this_property": ["Our DFT code, r²SCAN single point with Bader charges (24 atoms, 400 k-points, spin-polarised): 59 s on 16 vCPUs (AMD EPYC)."]}}